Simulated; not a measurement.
{"formula": "Zr5Si3", "space_group": "P6_3/mcm", "property": "sound speeds, the Debye temperature, and rough estimates of the thermal conductivity", "method": {"name": "Christoffel's equation for sound, starting from the crystal as relaxed in RPBE", "program": "dft", "run_in": "RPBE", "by_quantity": ["Debye temperature, longitudinal speed of sound, transverse speed of sound: RPBE, from the elastic constants"], "in_general": "The elastic constants, from strained cells in the ground state's own method, give the speeds and the Debye temperature. Cahill's model gives the conductivity of a glass, and Slack's formula a rough one for the crystal, with no scattering calculated and the anharmonicity guessed from Poisson's ratio. In our test on 51 measured crystals, with r²SCAN's elastic constants, Slack's was typically off by a factor of 2.6, either way. The ground state's own program gives the stresses. Our own scripts fit the elastic constants to them, and apply the published formulas."}, "structure": {"cell": {"a": 8.044, "c": 5.615}, "sites": [["Zr", "4d", "1/3", "2/3", 0], ["Zr", "6g", 0.2541, 0, 0.25], ["Si", "6g", 0.6108, 0, 0.25]], "relaxed_in": "RPBE", "starting_structure": "a measured one from the Crystallography Open Database"}, "values": {"longitudinal_sound_speed_of_a_polycrystal_in_km/s": 6.36, "shear_sound_speed_of_a_polycrystal_in_km/s": 3.76, "Debye_mean_of_the_sound_speeds_in_km/s": 4.16, "highest_sound_speed_in_any_direction_in_km/s": 6.6, "lowest_sound_speed_in_any_direction_in_km/s": 3.6, "acoustic_impedance_of_a_polycrystal_in_MRayl": 36.3, "Debye_temperature_from_the_elastic_constants_in_K": 459, "least_lattice_thermal_conductivity_at_300_K_by_Cahill's_model_in_W/(m_K)": 0.92, "lattice_thermal_conductivity_at_300_K_by_Slack's_formula_in_W/(m_K)": null}, "notes_on_the_results": {"notes": ["Sound, from the elastic constants by the DFT code's RPBE: in a polycrystal 6.36 km/s lengthwise and 3.76 in shear, from a bulk modulus of 123 GPa, a shear modulus of 80.6 GPa and a density of 5.70 g/cm³. Its acoustic impedance is 36.3 MRayl.", "The three waves' speeds in km/s are 6.60, 3.76 and 3.60 along a; 6.32, 3.60 and 3.60 along c. Over all directions they range from 3.60 to 6.60.", "Debye temperature: 459 K, from a mean speed of 4.16 km/s, which is over the single crystal's directions and weights the slowest waves most.", "Cahill's model gives 0.92 W/(m K) at 300 K for the conductivity that its lattice would have as a glass, which is roughly the least that it could have.", "In RPBE it is a metal, whose electrons carry and scatter heat, so Slack's estimate is left out."]}, "run_times": {"this_calculation": ["RPBE relaxation in a fixed cell for the elastic constants, 4 runs (16 atoms, 972 k-points): from 19 s (3 steps) to 1.9 min (5 steps) on 16 vCPUs, summing to 4.1 min."]}}